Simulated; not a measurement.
{"formula": "Sr3MgSi2O8", "space_group": "P-3m1", "property": "infrared spectrum", "method": {"name": "r²SCAN, from the harmonic vibrations at Γ and the Born charges", "program": "dft", "known_error": "In our tests of r²SCAN on 200 measured infrared and Raman lines of 41 crystals, half of the frequencies were within 1.6% and nine in ten within 7%, soft ones worst, but no intensity was compared with a measurement."}, "notes": ["By symmetry, the optical modes are 5A1g + 6Eg, seen in Raman spectra alone; 6A2u + 7Eu, seen in infrared spectra alone; and A1u + A2g, seen in neither.", "Only a few kinds of bond are examined in naming a mode's motion, so it may also stretch others.", "The lines are at their harmonic, transverse frequencies, and a negative one is imaginary. Stability away from Γ wasn't calculated. Intensities are areas, averaged over directions and for a mole of the formula as it's written. A relative one has the largest as 100, and is null where symmetry forbids the line. Brackets give the direction of the field that is absorbed. Only the main shares of the kinetic energy are given.", "The remaining notes are on the crystal's structure and ground state.", "The gap in r²SCAN is typically 20 to 30% too narrow, by our tests."], "caution": "Some of these results are doubtful; see the notes after them.", "structure": {"cell": {"a": 5.449, "c": 6.925}, "sites": [["Sr", "1a", 0, 0, 0], ["Sr", "2d", "1/3", "2/3", 0.3419], ["Mg", "1b", 0, 0, 0.5], ["Si", "2d", "1/3", "2/3", 0.7775], ["O", "2d", "1/3", "2/3", 0.0075], ["O", "6i", 0.1733, 0.8267, 0.6841]], "relaxed_in": "r²SCAN", "starting_structure": "a calculated one from the Alexandria database"}, "values": {"infrared_active_lines": 13, "strongest_line_cm-1": null, "as_calculated_for_the_unstable_structure": {"strongest_line_cm-1": 889, "its_intensity_km_per_mol": 2625, "total_intensity_km_per_mol": 8811, "highest_polar_longitudinal_frequency_cm-1": 1117, "lines": [{"frequency_cm-1": -44, "symmetry": "Eu (⊥ c)", "relative_intensity": 16, "raman_active": false, "kinetic_energy": "Sr 53%, O 44%"}, {"frequency_cm-1": 105, "symmetry": "Eg", "relative_intensity": null, "raman_active": true, "kinetic_energy": "O 61%, Sr 32%"}, {"frequency_cm-1": 120, "symmetry": "A2g", "relative_intensity": null, "raman_active": false, "kinetic_energy": "O 100%", "motion": "turns SiO₄ groups"}, {"frequency_cm-1": 136, "symmetry": "Eu (⊥ c)", "relative_intensity": 12, "raman_active": false, "kinetic_energy": "Sr 64%, O 34%"}, {"frequency_cm-1": 137, "symmetry": "A2u (∥ c)", "relative_intensity": 5, "raman_active": false, "kinetic_energy": "Sr 89%"}, {"frequency_cm-1": 139, "symmetry": "Eg", "relative_intensity": null, "raman_active": true, "kinetic_energy": "Sr 65%, O 35%"}, {"frequency_cm-1": 151, "symmetry": "A1g", "relative_intensity": null, "raman_active": true, "kinetic_energy": "Sr 89%"}, {"frequency_cm-1": 165, "symmetry": "Eu (⊥ c)", "relative_intensity": 24, "raman_active": false, "kinetic_energy": "O 64%, Sr 25%"}, {"frequency_cm-1": 181, "symmetry": "A1u", "relative_intensity": null, "raman_active": false, "kinetic_energy": "O 100%", "motion": "turns SiO₄ groups"}, {"frequency_cm-1": 203, "symmetry": "Eg", "relative_intensity": null, "raman_active": true, "kinetic_energy": "O 77%, Si 20%", "motion": "shifts SiO₄ groups"}, {"frequency_cm-1": 220, "symmetry": "A2u (∥ c)", "relative_intensity": 20, "raman_active": false, "kinetic_energy": "Sr 48%, O 34%"}, {"frequency_cm-1": 296, "symmetry": "A1g", "relative_intensity": null, "raman_active": true, "kinetic_energy": "O 66%, Si 26%", "motion": "shifts SiO₄ groups"}, {"frequency_cm-1": 333, "symmetry": "Eu (⊥ c)", "relative_intensity": 22, "raman_active": false, "kinetic_energy": "Mg 51%, O 47%"}, {"frequency_cm-1": 370, "symmetry": "A2u (∥ c)", "relative_intensity": 23, "raman_active": false, "kinetic_energy": "Mg 80%", "motion": "stretches Mg–O"}, {"frequency_cm-1": 376, "symmetry": "Eu (⊥ c)", "relative_intensity": 20, "raman_active": false, "kinetic_energy": "O 66%, Mg 32%", "motion": "bends SiO₄ groups"}, {"frequency_cm-1": 381, "symmetry": "Eg", "relative_intensity": null, "raman_active": true, "kinetic_energy": "O 98%", "motion": "bends SiO₄ groups"}, {"frequency_cm-1": 505, "symmetry": "Eu (⊥ c)", "relative_intensity": 15, "raman_active": false, "kinetic_energy": "O 57%, Si 36%", "motion": "bends SiO₄ groups"}, {"frequency_cm-1": 509, "symmetry": "Eg", "relative_intensity": null, "raman_active": true, "kinetic_energy": "O 70%, Si 29%", "motion": "bends SiO₄ groups"}, {"frequency_cm-1": 517, "symmetry": "A2u (∥ c)", "relative_intensity": 9, "raman_active": false, "kinetic_energy": "O 62%, Si 36%", "motion": "bends SiO₄ groups"}, {"frequency_cm-1": 561, "symmetry": "A1g", "relative_intensity": null, "raman_active": true, "kinetic_energy": "O 74%, Si 22%", "motion": "bends SiO₄ groups"}, {"frequency_cm-1": 869, "symmetry": "Eg", "relative_intensity": null, "raman_active": true, "kinetic_energy": "O 59%, Si 41%", "motion": "stretches Si–O antisymmetrically"}, {"frequency_cm-1": 882, "symmetry": "A2u (∥ c)", "relative_intensity": 5, "raman_active": false, "kinetic_energy": "O 96%", "motion": "stretches Si–O symmetrically"}, {"frequency_cm-1": 889, "symmetry": "Eu (⊥ c)", "relative_intensity": 100, "raman_active": false, "kinetic_energy": "O 60%, Si 40%", "motion": "stretches Si–O antisymmetrically"}, {"frequency_cm-1": 897, "symmetry": "A1g", "relative_intensity": null, "raman_active": true, "kinetic_energy": "O 100%", "motion": "stretches Si–O symmetrically"}, {"frequency_cm-1": 1034, "symmetry": "A2u (∥ c)", "relative_intensity": 65, "raman_active": false, "kinetic_energy": "O 61%, Si 39%", "motion": "stretches Si–O antisymmetrically"}, {"frequency_cm-1": 1036, "symmetry": "A1g", "relative_intensity": null, "raman_active": true, "kinetic_energy": "O 55%, Si 45%", "motion": "stretches Si–O antisymmetrically"}]}}, "ground_state": {"method": "r²SCAN", "program": "dft", "energy_above_hull_meV_per_atom": 6, "magnetic_order": "none"}, "notes_on_the_results": {"notes": ["No line or strength counts as a value, since the structure is unstable.", "The Born charges, as means over directions and each element's atoms, are 2.54 for Sr, 2.23 for Mg, 2.89 for Si and −1.95 for O. A line's dipole needn't follow from the mean Born charges, since their principal values run from −2.79 to −1.48 for O.", "An imaginary frequency means that in r²SCAN the crystal would distort along that vibration. Moving the atoms along the vibration at 44i cm⁻¹ would lower the space group to Cm or C2, or further, depending on how its components are combined.", "The remaining notes are on the crystal's structure and ground state.", "The crystal lies 6 meV per atom above another structure of this formula, one from the Materials Project in space group C2/c."]}, "run_times": {"this_property": ["r²SCAN DFPT Γ-point phonons, permittivity and Born charges with their ground state (14 atoms, 72 k-points, further k-points of its own for the field's response): 36 s on 16 vCPUs (Intel Xeon)."]}}